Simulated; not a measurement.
{"formula": "GdAgS2", "space_group": "P4_12_12", "property": "relaxed structure and formation energy", "method": {"name": "r²SCAN", "program": "dft", "known_error": "On compounds other than oxides and halides in our tests, it missed measured formation enthalpies by 0.06 eV per atom and volumes by 1.6% on average. Its competing phases and elements may have used any of our builds. Put on one zero, their energies agreed within 0.13 meV per atom in nine of ten, but about one magnetic run in fifty ended in another state."}, "notes": ["The hull is built from a list of measured and predicted phases of these elements, in the same method. Most of those were relaxed by a learned potential and then loosely by DFT, which in a few left the potential's cell as it was.", "In our tests the cohesive energies of 22 transition metals missed by 0.4 eV per atom on average, and a compound carries its elements' errors in proportion.", "A label such as S1 counts that element's sites, in the structure's order.", "The gap in r²SCAN is typically 20 to 30% too narrow, by our tests.", "r²SCAN can choose the wrong magnetic order, or give one to a crystal that really has none."], "structure": {"cell": {"a": 7.705, "c": 12.563}, "sites": [["Ag", "8b", 0.0188, 0.2614, 0.1891], ["Gd", "8b", 0.0012, 0.2502, 0.6275], ["S", "8b", 0.0227, 0.2275, 0.8489], ["S", "8b", 0.0287, 0.2782, 0.4065]], "relaxed_in": "r²SCAN", "before_relaxation": {"source": "a calculated one from the Open Quantum Materials Database", "space_group": "P2_12_12_1", "cell": {"a": 7.705, "b": 7.708, "c": 12.668}, "sites": [["Ag", "4a", 0.007, 0.0174, 0.4337], ["Ag", "4a", 0.2401, 0.7517, 0.6819], ["Gd", "4a", 0.0012, 0.0019, 0.9968], ["Gd", "4a", 0.2489, 0.7486, 0.2469], ["S", "4a", 0.022, 0.5229, 0.7227], ["S", "4a", 0.029, 0.0289, 0.2167], ["S", "4a", 0.2198, 0.7785, 0.4664], ["S", "4a", 0.2291, 0.7287, 0.0272]]}}, "values": {"formation_energy_eV_per_atom": -1.529, "energy_above_hull_meV_per_atom": 0, "cohesive_energy_eV_per_atom": 4.73, "band_gap_eV": 1.96, "gap_is_direct": false, "least_direct_gap_eV": 1.99, "density_g_per_cm3": 5.86, "volume_Å3_per_atom": 23.31, "magnetic_order": "antiferromagnetic", "kind_of_order_is_decided_in_this_method": true, "net_moment_μB_per_formula_unit": 0.0, "dimensions_of_bonding": 3, "is_polar": false, "nearest_neighbours_Å": {"Ag–S": 2.49, "Gd–S": 2.76}, "neighbours": {"Ag": "4 S (2 at 2.49, 1 at 2.74 and 1 at 3.03 Å) [AgS₄, with angles of 89 to 158°; 1 more S at 3.42 Å]", "Gd": "6 S (3 at 2.76, 1 at 2.77 and 2 at 2.79 Å) [GdS₆ octahedron, angles 81 to 102°]", "S1": "2 Ag at 2.49 and 3.03 Å and 3 Gd (2 at 2.76 and 1 at 2.79 Å)", "S2": "2 Ag at 2.49 and 2.74 Å and 3 Gd (1 at 2.76, 1 at 2.77 and 1 at 2.79 Å)"}, "shortest_distances_of_other_pairs_Å": {"Ag–Ag": 3.42, "Ag–Gd": 3.54}, "lowest_mixture_of_other_formulas": [{"formula": "Gd2S3", "space_group": "Pnma", "share_of_atoms": 0.625, "formation_energy_eV_per_atom": -2.356, "structure_is_from": "the Materials Project"}, {"formula": "Ag2S", "space_group": "Cmcm", "share_of_atoms": 0.375, "formation_energy_eV_per_atom": -0.125, "structure_is_from": "the Materials Project"}], "energy_above_that_mixture_meV_per_atom": -9}, "measured": ["Measured on GdAgS2 (P21): volume 22.65 Å³/atom (diffraction)."], "notes_on_the_results": {"notes": ["DFT reaches this structure both by itself and after a learned potential has taken the relaxation's first steps. No distortion of lower symmetry was looked for, except any that an order of spins or orbitals brings, so the crystal may be unstable against one.", "The crystal's relaxation began in space group P2_12_12_1 with 32 atoms in the primitive cell, and ended within 0.03 Å of the higher symmetry of space group P4_12_12.", "Through its 4 S, Ag shares edges with 4 Gd, and corners with 4 Ag (Ag–S–Ag 103 to 169°) and 4 Gd. Through its 6 S, Gd shares edges with 4 Ag and 4 Gd, and corners with 4 Ag and 4 Gd (Gd–S–Gd 159 to 163°).", "The formation energy is relative to fcc Ag, ferromagnetic hcp Gd and orthorhombic S₈.", "Only estimates put some other structures of this formula higher, so one may still be lower. They rest on stored DFT results in the DFT code's r²SCAN+rVV10, shifted by a fit to the scale of the DFT code's r²SCAN. Only the shift depends on structures that a learned potential relaxed. The nearest are in space groups I4_1md and P2_1/c, and are estimated to lie about 20 and 25 meV per atom higher.", "The relaxed crystal is itself among the listed phases, one from the Materials Project, and the Materials Project or the COD lists a sample in that entry's space group, which needn't be the relaxed crystal's.", "The band gap is indirect, from a point near k = (0, 0, 0.33) to Γ. At their nearest, the two edges' k-points lie 0.17 Å⁻¹ apart. The least direct gap lies at a point near k = (0, 0, 0.17). Here k is in the reciprocal axes of the conventional cell."]}, "run_times": {"relaxation_and_ground_state": ["The learned potential PET-OMat, first guess at the structure, which DFT may not use (32 atoms): 9 s on 4 vCPUs (Intel Xeon).", "r²SCAN single point, 36 runs (spin-polarised): from 20 s (32 atoms, 18 k-points, light settings) to 81 s (32 atoms, 60 k-points) on 16 vCPUs (AMD EPYC), summing to 18 min.", "r²SCAN relaxation, 7 runs (32 atoms, spin-polarised): from 34 s (8 k-points, 6 steps) to 2.1 min (18 k-points, 8 steps) on 16 vCPUs (AMD EPYC), summing to 8.6 min.", "r²SCAN single point with band energies, 3 runs (32 atoms, 75 k-points, spin-polarised): from 98 s (bands at 18 k-points) to 2.3 min (bands at 47 k-points) on 16 vCPUs (AMD EPYC), summing to 5.8 min.", "Together these used 8.5 vCPU-hours."]}}